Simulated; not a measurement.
{"formula": "NiRuAl2", "space_group": "P4/mmm", "property": "Bader charges", "method": {"name": "r²SCAN, with Bader's analysis of the density", "program": "our DFT code", "known_error": "In our tests on over 100 crystals, our DFT code's and VASP's mean charges of an element differed by 0.01 e in the median, and by about 0.3 e at most, in perchlorates, where our DFT code's match a calculation with all the electrons."}, "notes": ["A Bader charge is not an oxidation state: in a salt it's usually smaller, and in an alloy it also counts how the atoms share the space.", "Our own script averages the atoms' charges, and gives any maximum of the density on a bond between two like atoms of a non-metal or metalloid to those atoms.", "Electrons between the atoms, as in an electride, count as an atom's unless the density has a maximum there."], "caution": "The crystal's structure or ground state is in some doubt; see the notes after the results.", "structure": {"cell": {"a": 4.074, "c": 3.012}, "sites": [["Ni", "1a", 0, 0, 0], ["Ru", "1c", 0.5, 0.5, 0], ["Al", "2e", 0, 0.5, 0.5]], "relaxed_in": "r²SCAN", "starting_structure": "a calculated one from the Open Quantum Materials Database"}, "values": {"mean_charges_e": {"Ni": -1.32, "Ru": -2.73, "Al": 2.03}, "mean_basin_volumes_Å3": {"Ni": 16.2, "Ru": 23.5, "Al": 5.2}}, "ground_state": {"method": "r²SCAN", "program": "our DFT code", "energy_above_hull_meV_per_atom": 0, "magnetic_order": "none"}, "notes_on_the_results": {"notes": ["The remaining notes are on the crystal's structure and ground state.", "Learned potentials relaxed some other structures of this formula and put them higher, and DFT didn't calculate them, so one may still be lower."]}, "run_times": {"this_property": ["Our DFT code, r²SCAN single point with Bader charges (4 atoms, 4,312 k-points): 20 s on 4 vCPUs (AMD EPYC)."]}}